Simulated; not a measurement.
{"formula": "Rb2SiF6", "space_group": "P6_3mc", "property": "relaxed structure and formation energy", "method": {"name": "r²SCAN", "program": "dft", "known_error": "On oxides and halides in our tests, it missed measured formation enthalpies by 0.07 eV per atom and volumes by 1% on average. Its competing phases and elements may have used any of our builds. Put on one zero, their energies agreed within 0.13 meV per atom in nine of ten, but about one magnetic run in fifty ended in another state."}, "notes": ["A learned potential took the relaxation's first steps, and DFT finished it. No distortion of lower symmetry was looked for, except any that an order of spins or orbitals brings, so the crystal may be unstable against one.", "The hull is built from a list of measured and predicted phases of these elements, in the same method. Most of those were relaxed by a learned potential and then loosely by DFT, which in a few left the potential's cell as it was.", "A label such as Rb1 counts that element's sites, in the structure's order.", "The formation energy is relative to bcc Rb, diamond Si and F₂ molecules.", "The gap of a halide in r²SCAN is typically 25 to 35% too narrow, by our tests."], "values": {"formation_energy_eV_per_atom": -3.417, "energy_above_hull_meV_per_atom": 0, "cohesive_energy_eV_per_atom": 4.69, "band_gap_eV": 8.31, "gap_is_direct": true, "least_direct_gap_eV": 8.31, "density_g_per_cm3": 3.7, "volume_Å3_per_atom": 15.62, "magnetic_order": "none", "dimensions_of_bonding": 3, "is_polar": true, "nearest_neighbours_Å": {"Si–F": 1.7, "Rb–F": 2.91}, "neighbours": {"Rb1": "12 F (6 at 2.99, 3 at 3.01 and 3 at 3.17 Å) [distorted RbF₁₂ cuboctahedron]", "Rb2": "12 F (3 at 2.91, 6 at 2.94 and 3 at 2.98 Å) [distorted RbF₁₂ anticuboctahedron]", "Si": "6 F at 1.70 Å [SiF₆ octahedron]", "F1": "1 Si at 1.70 Å and 4 Rb (2 at 2.94, 1 at 3.01 and 1 at 3.17 Å)", "F2": "1 Si at 1.70 Å and 4 Rb (1 at 2.91, 1 at 2.98 and 2 at 2.99 Å)"}, "shortest_distances_of_other_pairs_Å": {"Rb–Si": 3.56, "Rb–Rb": 3.98}, "lowest_mixture_of_other_formulas": [{"formula": "Rb3SiF7", "space_group": "P4/mbm", "share_of_atoms": 0.815, "formation_energy_eV_per_atom": -3.325, "structure_is_from": "the Materials Project"}, {"formula": "SiF4", "space_group": "I-43m", "share_of_atoms": 0.185, "formation_energy_eV_per_atom": -3.381, "structure_is_from": "the Materials Project"}], "energy_above_that_mixture_meV_per_atom": -82}, "measured": ["Measured on Rb2SiF6 (Fm-3m): density 3.332 g/cm³.", "Measured on Rb2SiF6 (Fm-3m): formation enthalpy -2838 kJ/mol, or -3.268 eV/atom (single crystal, 298 K).", "Measured on Rb2SiF6 (Fm-3m): formation enthalpy -3.268 eV/atom (single crystal, 298 K)."], "structure": {"cell": {"a": 5.844, "c": 9.504}, "sites": [["Rb", "2a", 0, 0, 0], ["Rb", "2b", "1/3", "2/3", 0.2211], ["Si", "2b", "1/3", "2/3", 0.8393], ["F", "6c", 0.1949, 0.8051, 0.7387], ["F", "6c", 0.4699, 0.5301, 0.9439]], "relaxed_in": "r²SCAN", "before_relaxation": {"source": "a guess, made by putting other elements into another crystal's structure, and relaxing or resizing it with learned potentials", "space_group": "P6_3mc", "cell": {"a": 5.847, "c": 9.512}, "sites": [["Rb", "2a", 0, 0, 0], ["Rb", "2b", "1/3", "2/3", 0.2216], ["Si", "2b", "1/3", "2/3", 0.8396], ["F", "6c", 0.195, 0.805, 0.7387], ["F", "6c", 0.4698, 0.5302, 0.9439]]}}, "notes_on_the_results": {"notes": ["Another structure of this formula, one from the Materials Project in space group Fm-3m, lies 3 meV per atom below the crystal, which counts as a tie, and its volume is about 6% larger.", "The relaxed crystal is itself among the listed phases, one built by analogy with a form of Rb₂GeF₆.", "No moments survive from a start with parallel spins.", "The band gap is direct, at Γ."]}, "run_times": {"relaxation_and_ground_state": ["The learned potential PET-MAD, first guess at the structure, which DFT may not use (18 atoms): 17 s on 4 vCPUs (AMD EPYC).", "r²SCAN single point, 2 runs (18 atoms): 25 s (48 k-points, spin-polarised) and 34 s (196 k-points) on 4 vCPUs (Intel Xeon).", "r²SCAN relaxation (18 atoms, 48 k-points, 4 steps): 29 s on 4 vCPUs (Intel Xeon).", "r²SCAN single point with band energies (18 atoms, 48 k-points, bands at 48 k-points): 6 s on 16 vCPUs (AMD EPYC).", "r²SCAN single point with band energies (18 atoms, 48 k-points, bands at 3 k-points): 17 s on 4 vCPUs (Intel Xeon).", "Together these used 9.7 vCPU-minutes."]}}